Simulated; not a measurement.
{"formula": "Sc2ZrFeCu2Al3", "space_group": "Amm2", "property": "magnetic moments under pressure", "method": {"name": "r²SCAN, from cells of slightly less and more volume with the shape and atoms relaxed, at 0 K", "program": "dft", "known_error": "In our tests of r²SCAN on three strongly magnetic metals, the net moment's fall with pressure was within 12% of the measured one in two of them, but three times too small in YFe₂, and in 29 crystals whose d ln m/d ln V was 1 or more, another meta-GGA found no magnetic order in half, and typically differed by a factor of two in the rest."}, "notes": ["The remaining notes are on the crystal's structure and ground state.", "r²SCAN puts the magnetic metals Cr, Fe and Co too low in energy beside many of their compounds, so one that has been made can seem unstable, most of all where that element is among its competing phases.", "r²SCAN can give a metal moments that are too large, or that the real one lacks, and can choose the wrong order."], "values": {"log_moment_slope_with_log_volume": 1.58, "hydrostatic_bulk_modulus_GPa": 107}, "structure": {"cell": {"a": 4.111, "b": 11.376, "c": 6.386}, "sites": [["Sc", "4d", 0, 0.2108, 0], ["Zr", "2a", 0, 0, 0.3813], ["Fe", "2a", 0, 0, 0.8059], ["Cu", "4e", 0.5, 0.1668, 0.2937], ["Al", "2b", 0.5, 0, 0.0403], ["Al", "4e", 0.5, 0.1194, 0.6745]], "relaxed_in": "r²SCAN", "starting_structure": "a calculated one from the Open Quantum Materials Database"}, "ground_state": {"method": "r²SCAN", "program": "dft", "energy_above_hull_meV_per_atom": 76, "magnetic_order": "antiferromagnetic"}, "notes_on_the_results": {"notes": ["With 2% less and more volume (steps of 0.02 in ln V), and the shape and atoms relaxed, in the same magnetic order, the pressure changes by +2.23 and −2.06 GPa, which is a bulk modulus of 107 GPa. Each 1% of volume changes a by 0.31%, b by 0.35% and c by 0.34%.", "The integral of the spin density's size, which is 0.38 μB per atom, changes by −3.21% when squeezed and by +3.10% when stretched, so d ln m/d ln V is 1.58."]}, "run_times": {"this_property": ["r²SCAN relaxation in a fixed cell, 9 runs (18 atoms, 336 k-points, spin-polarised): from 2.4 min (3 steps) to 8.7 min (4 steps) on 16 vCPUs, summing to 41 min."]}}